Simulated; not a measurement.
{"material": "amorphous SiO₂/largely crystalline HfO₂ with an oxide layer of 50% Lu and 50% Yb", "family": "dipole layers between amorphous silica and largely crystalline hafnia", "design": {"dopant": "Lu", "codopant": "Yb", "share": 50}, "added_cations_1e14_per_cm2": {"Lu": 3.63, "Yb": 3.63}, "method": "Learned potentials made this structure. NEP89 quenched the two films, and PET-MAD relaxed them, and then, with every mass set to 25 u, melted the middle of the stack at 5000 K, held it at 3200 K for 4.5 ps, cooled it to 1400 K in 9 ps and then to 100 K, and relaxed it. r²SCAN in VASP at 420 eV (PAW, Γ point, dipole correction) then relaxed it for up to 12 steps, towards 0.12 eV/Å. Atoms tagged 0 stayed where the potentials put them, and those tagged 2 moved as one body. A threshold shift is the vacuum step of a blank, which is the same stack with a layer of HfO₂, less this stack's. The learned potential is poor for open 4f shells, so it melted Lu in place of Yb, and only the DFT relaxation tells the two apart. There Yb is trivalent, with its 4f electrons held in the core, so their levels are left out of the gap. Our DFT code has no PAW file of Eu, Gd or Yb with 4f in the core, so VASP calculated these cells. The undoped ones are our DFT code's.", "check_against_measurements": "This method missed its check: for six elements, differences between mean shifts were 0.32 V off, where 0.25 was allowed and predicting no change gives 0.44. That supports a large change's direction, and not its size. The other quantities are unchecked. No measured shift was compared for Lu. No measured shift was compared for Yb.", "limits": "There is no silicon channel, gate metal or fixed charge, and the layer was put at the interface by hand. The potentials have no explicit long-range electrostatics. PET-MAD's energies favour large dipoles more than r²SCAN's do, so it probably exaggerates differences between layers. The slab's free faces can set its gap. The melt's height is fixed by an assumed volume for each oxide, which the added thickness mostly repeats.", "note": "This is one small glass. Its step scatters from glass to glass by 0.6 to 1.2 V, depending on the layer, so only the mean of many is a prediction. A state's shares are of its weight inside VASP's PAW spheres, and another division would give other shares.", "zero_of_the_shifts": "The blank only adds HfO₂ to HfO₂, which should shift nothing, yet its vacuum step lies 0.26 ± 0.05 V from that of the stack with no layer, for an unknown cause. So the zero of these shifts is unsure by about that much, and those from the blank were mostly more negative than the measured ones.", "threshold_shift_of_all_cells_V": {"mean": -0.288, "standard_error": 0.083, "cells": 128, "mean_from_the_stack_with_no_layer": -0.023}, "r2SCAN": {"vacuum_step_hafnia_less_silica_eV": -1.328, "slab_gap_eV": 4.138, "highest_filled_state_shares": {"Si": 0.0, "O": 0.86, "Hf": 0.07, "Lu": 0.02, "Yb": 0.04}, "lowest_empty_state_shares": {"Si": 0.0, "O": 0.13, "Hf": 0.86, "Lu": 0.01, "Yb": 0.0}, "threshold_shift_V": -1.074, "largest_force_left_eV_per_angstrom": 0.231, "dopants": {"Lu": {"effective_coordination_number": 5.17, "oxygen_bond_angstrom": 2.186, "share_of_its_oxygens_on_Si": 0.56, "share_of_its_oxygens_on_Hf": 0.44}, "Yb": {"effective_coordination_number": 5.21, "oxygen_bond_angstrom": 2.198, "share_of_its_oxygens_on_Si": 0.55, "share_of_its_oxygens_on_Hf": 0.55}}, "Si_O_Si_bridges": 40, "oxygens_on_one_Si": 16, "O_O_bonds": 0}, "structure_from_the_learned_potentials": {"cell_angstrom": [10.5, 10.5, 29.0], "elements": "Si O O O O O Si Si Si O O Si O O O O Si O Si O O Si Si O O O Si O O Si O O Si Si O Si O Si O O Si Si Si O O O O O Si O O O O O O O O O Si O O O Si O Si O Si O O O Si O Hf Hf Hf O O O O O O O O O O O O Hf Hf Hf O O Hf Hf Hf O Hf Hf O Hf Hf O O O O O Hf O O O Hf Hf O Hf O O O Hf O Hf O O O O O O O O Hf O O O O O O Hf Hf Hf O Hf O O O O Lu Yb O O O O Yb O Lu Yb O Lu Lu Yb O O O O O O", "tags": "11100010111010010101100000010100011110001100100101010010101101101001010122221122211221111112112221212121112211112111221221111222221221212221112211111111111111111111", "positions_angstrom": [[10.071, 6.262, 11.044], [9.102, 5.556, 9.936], [4.233, 10.076, 9.887], [1.648, 9.165, 5.661], [3.771, 7.743, 5.283], [7.476, 1.032, 5.924], [1.248, 1.717, 15.403], [8.667, 5.42, 8.337], [5.332, 8.477, 13.264], [1.065, 1.074, 13.944], [7.247, 3.429, 10.482], [5.131, 8.196, 6.07], [10.283, 1.402, 16.134], [7.151, 5.95, 8.217], [3.136, 3.356, 7.226], [6.957, 4.538, 13.377], [9.757, 3.975, 6.314], [9.421, 5.977, 12.57], [4.71, 3.02, 7.198], [4.757, 2.918, 11.211], [1.928, 4.067, 9.53], [0.182, 9.459, 6.277], [2.316, 7.725, 5.979], [6.136, 0.165, 7.946], [9.752, 8.157, 5.939], [8.655, 4.036, 7.503], [6.038, 0.501, 6.386], [1.884, 9.443, 11.127], [9.465, 2.635, 5.509], [1.235, 3.968, 11.028], [4.958, 1.707, 6.26], [1.26, 6.576, 5.56], [10.224, 6.617, 6.124], [3.423, 8.994, 10.778], [9.831, 9.635, 12.398], [5.928, 2.642, 10.144], [4.831, 9.284, 14.594], [5.891, 5.716, 7.228], [1.317, 1.88, 8.528], [0.708, 3.971, 7.032], [5.827, 10.208, 9.452], [3.852, 2.971, 12.503], [0.189, 0.71, 8.686], [9.818, 6.382, 7.696], [4.039, 8.871, 12.279], [0.458, 9.828, 7.853], [9.933, 0.17, 5.561], [6.337, 1.037, 10.331], [9.016, 1.282, 6.277], [10.33, 3.253, 11.235], [6.062, 6.858, 6.054], [10.25, 0.1, 10.15], [9.345, 1.273, 7.898], [4.539, 5.926, 8.12], [3.513, 7.601, 9.961], [2.402, 7.455, 7.589], [10.282, 7.838, 10.662], [9.585, 5.311, 5.386], [0.261, 9.327, 11.108], [2.322, 3.35, 12.099], [4.741, 8.423, 7.641], [6.656, 9.322, 12.892], [10.147, 5.394, 13.943], [5.104, 2.772, 8.742], [5.654, 5.297, 13.778], [5.697, 9.625, 5.563], [1.774, 3.389, 8.097], [1.031, 5.596, 11.21], [5.662, 4.224, 6.628], [4.05, 1.652, 13.432], [3.788, 7.325, 8.396], [6.805, 9.113, 10.046], [4.288, 4.856, 23.277], [7.789, 10.108, 23.296], [6.038, 2.192, 22.181], [7.788, 1.076, 21.903], [2.518, 7.911, 19.912], [6.273, 9.502, 18.226], [6.04, 8.814, 23.665], [4.29, 3.603, 21.692], [7.792, 8.858, 21.71], [7.712, 1.43, 18.508], [1.086, 7.985, 17.738], [6.036, 6.003, 23.71], [6.035, 0.757, 23.717], [7.853, 10.285, 15.514], [5.931, 2.513, 20.012], [4.112, 3.739, 19.574], [4.66, 8.711, 19.463], [2.501, 6.438, 18.296], [6.146, 7.425, 20.1], [4.288, 1.076, 21.895], [10.247, 4.053, 16.475], [0.638, 4.024, 19.613], [4.288, 10.11, 23.292], [0.788, 1.077, 21.896], [0.788, 4.857, 23.283], [7.796, 3.323, 19.474], [4.291, 8.855, 21.709], [7.99, 9.047, 17.078], [7.787, 4.856, 23.281], [0.692, 5.25, 17.816], [2.538, 0.76, 23.713], [2.532, 6.49, 16.212], [9.77, 5.916, 15.494], [2.35, 5.092, 19.864], [2.54, 7.446, 22.19], [9.535, 3.564, 23.656], [9.21, 4.921, 19.792], [4.064, 0.024, 18.995], [5.743, 1.034, 18.139], [0.769, 7.452, 15.745], [9.541, 8.816, 23.666], [7.92, 6.506, 19.539], [9.778, 3.844, 14.197], [2.439, 0.832, 16.078], [7.789, 6.331, 21.897], [9.538, 2.194, 22.185], [4.271, 7.54, 17.951], [9.54, 7.447, 22.191], [2.54, 6.004, 23.71], [9.325, 9.734, 18.325], [0.875, 0.259, 19.112], [9.565, 7.599, 20.048], [3.977, 5.009, 17.99], [2.54, 3.564, 23.648], [0.784, 3.604, 21.699], [9.54, 0.759, 23.717], [2.538, 2.193, 22.179], [7.788, 3.604, 21.696], [8.792, 3.429, 17.57], [9.538, 6.004, 23.711], [0.79, 6.329, 21.896], [5.661, 1.223, 16.257], [0.789, 8.854, 21.709], [9.733, 1.271, 18.235], [0.788, 10.111, 23.292], [6.039, 7.446, 22.189], [6.037, 3.562, 23.65], [0.57, 8.844, 19.473], [1.32, 8.923, 14.57], [6.622, 4.93, 18.966], [4.29, 6.329, 21.892], [2.538, 8.816, 23.663], [2.915, 10.297, 14.175], [8.415, 3.366, 12.28], [9.632, 2.36, 20.027], [7.836, 1.38, 12.953], [5.187, 5.387, 15.348], [1.209, 5.889, 14.036], [2.537, 1.28, 18.244], [4.277, 4.405, 13.294], [9.832, 10.198, 14.494], [6.28, 0.635, 14.39], [9.555, 8.514, 15.842], [5.651, 6.041, 17.293], [7.877, 10.297, 11.485], [2.904, 4.906, 14.974], [0.784, 2.727, 18.031], [4.252, 2.486, 18.066], [1.588, 3.313, 15.557], [2.508, 2.546, 20.054], [5.498, 6.867, 13.261], [7.615, 7.092, 17.633]]}, "structure_after_r2SCAN": {"cell_angstrom": [10.5, 10.5, 29.0], "elements": "Si O O O O O Si Si Si O O Si O O O O Si O Si O O Si Si O O O Si O O Si O O Si Si O Si O Si O O Si Si Si O O O O O Si O O O O O O O O O Si O O O Si O Si O Si O O O Si O Hf Hf Hf O O O O O O O O O O O O Hf Hf Hf O O Hf Hf Hf O Hf Hf O Hf Hf O O O O O Hf O O O Hf Hf O Hf O O O Hf O Hf O O O O O O O O Hf O O O O O O Hf Hf Hf O Hf O O O O Lu Yb O O O O Yb O Lu Yb O Lu Lu Yb O O O O O O", "tags": "11100010111010010101100000010100011110001100100101010010101101101001010122221122211221111112112221212121112211112111221221111222221221212221112211111111111111111111", "positions_angstrom": [[10.118, 6.434, 10.902], [9.112, 5.611, 9.923], [4.183, 10.159, 9.784], [1.648, 9.165, 5.661], [3.771, 7.743, 5.283], [7.476, 1.032, 5.924], [1.312, 2.186, 15.185], [8.667, 5.42, 8.337], [5.354, 8.826, 13.197], [1.107, 1.464, 13.766], [7.366, 3.467, 10.309], [5.131, 8.196, 6.07], [10.346, 1.984, 15.954], [7.151, 5.95, 8.217], [3.136, 3.356, 7.226], [6.979, 4.849, 13.138], [9.757, 3.975, 6.314], [9.501, 6.298, 12.434], [4.71, 3.02, 7.198], [4.923, 3.311, 11.236], [1.957, 4.142, 9.478], [0.182, 9.459, 6.277], [2.316, 7.725, 5.979], [6.136, 0.165, 7.946], [9.752, 8.157, 5.939], [8.655, 4.036, 7.503], [6.038, 0.501, 6.386], [1.864, 9.523, 11.043], [9.465, 2.635, 5.509], [1.31, 4.163, 10.984], [4.958, 1.707, 6.26], [1.26, 6.576, 5.56], [10.224, 6.617, 6.124], [3.407, 9.091, 10.721], [9.816, 9.727, 12.358], [5.96, 2.769, 10.126], [4.845, 9.676, 14.505], [5.891, 5.716, 7.228], [1.317, 1.88, 8.528], [0.708, 3.971, 7.032], [5.795, 10.31, 9.467], [3.946, 3.329, 12.496], [0.189, 0.71, 8.686], [9.818, 6.382, 7.696], [4.046, 9.131, 12.214], [0.458, 9.828, 7.853], [9.933, 0.17, 5.561], [6.236, 1.147, 10.38], [9.016, 1.282, 6.277], [10.414, 3.444, 11.215], [6.062, 6.858, 6.054], [10.214, 0.197, 10.151], [9.345, 1.273, 7.898], [4.539, 5.926, 8.12], [3.536, 7.662, 9.962], [2.402, 7.455, 7.589], [10.261, 7.995, 10.481], [9.585, 5.311, 5.386], [0.247, 9.419, 11.073], [2.43, 3.618, 12.026], [4.741, 8.423, 7.641], [6.675, 9.679, 12.836], [10.241, 5.797, 13.803], [5.104, 2.772, 8.742], [5.73, 5.645, 13.654], [5.697, 9.625, 5.563], [1.774, 3.389, 8.097], [1.09, 5.797, 11.079], [5.662, 4.224, 6.628], [4.156, 1.96, 13.353], [3.788, 7.325, 8.396], [6.802, 9.254, 10.082], [4.379, 5.676, 22.972], [7.879, 10.929, 22.99], [6.129, 3.012, 21.875], [7.879, 1.897, 21.598], [2.619, 8.689, 19.637], [6.361, 10.235, 18.015], [6.13, 9.635, 23.359], [4.38, 4.424, 21.387], [7.882, 9.678, 21.405], [7.791, 2.125, 18.307], [1.106, 8.587, 17.532], [6.127, 6.824, 23.404], [6.126, 1.578, 23.411], [7.91, 10.824, 15.312], [6.004, 3.272, 19.725], [4.214, 4.486, 19.244], [4.758, 9.467, 19.204], [2.622, 7.231, 18.012], [6.24, 8.186, 19.833], [4.379, 1.896, 21.59], [10.349, 4.555, 16.2], [0.754, 4.779, 19.304], [4.378, 10.931, 22.987], [0.878, 1.898, 21.591], [0.879, 5.678, 22.977], [7.889, 4.042, 19.182], [4.381, 9.676, 21.403], [8.085, 9.702, 16.91], [7.877, 5.676, 22.975], [0.882, 5.891, 17.38], [2.629, 1.581, 23.408], [2.7, 7.311, 15.94], [9.716, 6.425, 15.254], [2.461, 5.864, 19.535], [2.63, 8.266, 21.884], [9.625, 4.384, 23.35], [9.32, 5.657, 19.441], [4.154, 0.767, 18.729], [5.836, 1.748, 17.881], [0.761, 7.899, 15.57], [9.632, 9.637, 23.36], [8.006, 7.214, 19.32], [9.865, 4.245, 14.096], [2.462, 1.263, 15.908], [7.879, 7.152, 21.592], [9.628, 3.015, 21.879], [4.409, 8.208, 17.756], [9.63, 8.268, 21.885], [2.631, 6.825, 23.405], [9.412, 10.446, 18.135], [0.978, 0.97, 18.867], [9.621, 8.341, 19.775], [3.976, 5.67, 17.537], [2.63, 4.385, 23.343], [0.874, 4.424, 21.393], [9.63, 1.58, 23.412], [2.629, 3.014, 21.873], [7.878, 4.425, 21.39], [8.869, 4.07, 17.325], [9.629, 6.825, 23.405], [0.88, 7.149, 21.591], [5.778, 1.861, 16.002], [0.879, 9.675, 21.403], [9.808, 1.955, 18.028], [0.879, 10.931, 22.986], [6.13, 8.267, 21.883], [6.128, 4.383, 23.344], [0.644, 9.569, 19.201], [1.312, 9.346, 14.364], [6.657, 5.648, 18.74], [4.38, 7.15, 21.586], [2.629, 9.637, 23.357], [2.931, 10.649, 14.083], [8.484, 3.645, 12.133], [9.718, 3.127, 19.766], [7.996, 1.641, 12.797], [5.431, 5.817, 15.252], [1.306, 6.224, 14.048], [2.62, 1.993, 17.988], [4.307, 4.741, 13.356], [9.857, 10.652, 14.3], [6.303, 1.09, 14.178], [9.626, 9.079, 15.732], [5.772, 6.731, 17.087], [7.92, 10.499, 11.394], [3.14, 5.401, 15.245], [0.848, 3.412, 17.805], [4.341, 3.206, 17.768], [1.736, 3.747, 15.372], [2.612, 3.332, 19.757], [5.556, 7.218, 13.158], [7.671, 7.783, 17.429]]}, "run_times": ["melt and quench of 2 cells with the learned potential PET-MAD, 64 runs (164 atoms): 2,031 to 5,452 s each on 4 vCPUs (AMD EPYC, Intel Xeon).", "r²SCAN relaxation in VASP, 128 runs (164 atoms): 2,058 to 8,592 s each on 16 vCPUs (AMD EPYC, Intel Xeon).", "HSE06 single point in VASP, 4 runs (164 atoms): 1,301 to 2,022 s each on 16 vCPUs (AMD EPYC, Intel Xeon)."]}